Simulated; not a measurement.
{"formula": "AlV4S8", "space_group": "F-43m", "property": "relaxed structure and ground state", "method": {"name": "optB86b-vdW", "program": "VASP 6.6.1", "in_general": "The crystal is relaxed with density functional theory in VASP, a plane-wave PAW code, using optB86b-vdW, a nonlocal van der Waals functional, with spin. DFT starts from a learned potential's guess (PET-MAD or PET-OMat) where that lies near the starting structure, and from the starting structure too where the guess goes far. A few collinear magnetic orders are tried wherever a moment survives, and the relaxation keeps the starting symmetry unless such an order lowers it. All this is at 0 K, for perfectly ordered crystals, without zero-point energy, spin–orbit coupling or a Hubbard U. VASP gives the energies, forces and stresses, and our own optimiser moves the atoms and the cell, with the stress corrected for the finite cutoff.", "caveats": ["This functional's exchange is a GGA's, which makes a magnetic insulator's gap far too narrow, or closes it. In our test rev-vdW-DF2 gave NiCl₂ 1.0 eV, where HSE06 gave 4.2.", "The ground state's runs didn't search the filling of the open d or f shell, so a state of lower energy, perhaps with a gap, may have been missed."]}, "notes": ["This functional's exchange is a GGA's, which makes a magnetic insulator's gap far too narrow, or closes it. In our test rev-vdW-DF2 gave NiCl₂ 1.0 eV, where HSE06 gave 4.2."], "values": {"volume_Å3_per_atom": 17.0, "density_g_per_cm3": 3.66, "formation_energy_eV_per_atom": -1.089, "band_gap_eV": 0.0, "magnetic_order": "ferrimagnetic", "net_spin_moment_μB_per_formula_unit": 0.99, "largest_atomic_spin_moment_μB": 0.44}, "structure": {"cell": {"a": 9.598}, "sites": [["Al", "4a", 0, 0, 0], ["V", "16e", 0.3959, 0.3959, 0.3959], ["S", "16e", 0.1359, 0.1359, 0.1359], ["S", "16e", 0.6301, 0.6301, 0.6301]], "relaxed_in": "optB86b-vdW", "starting_structure": "a calculated one from the Materials Project", "before_relaxation": {"space_group": "F-43m", "cell": {"a": 9.713}, "sites": [["Al", "4a", 0, 0, 0], ["V", "16e", 0.3944, 0.3944, 0.3944], ["S", "16e", 0.1354, 0.1354, 0.1354], ["S", "16e", 0.6293, 0.6293, 0.6293]]}}, "notes_on_the_results": {"notes": ["Relaxed AlV₄S₈: space group F-43m, 13 atoms in the primitive cell, 17.00 Å³ per atom, 3.66 g/cm³", "Neighbours: Al has 4 S at 2.26 Å [AlS₄ tetrahedron]. V has 6 S (3 at 2.28 and 3 at 2.53 Å) and 3 V at 2.83 Å [VS₆ octahedron, uneven bonds, angles 75 to 102°]. S1 has 1 Al at 2.26 Å and 3 V at 2.53 Å. S2 has 3 V at 2.28 Å.", "Formation energy: −1.089 eV per atom, from fcc Al (space group Fm-3m), bcc V (space group Im-3m) and orthorhombic S₈ (space group Fddd).", "Magnetism: undecided, since the lowest states are too close to rank with confidence. One has opposed spins and no net moment, and the results here are for another, which is ferrimagnetic, with a net moment of 0.99 μB per formula unit (μ₀M = 0.052 T). Spins are opposed in half of the V–V pairs at 2.83 Å and in half at 3.96 Å. The moments within atomic spheres, whose radii are about 0.4 of each atom's shortest bond and so grow with it, are V 0.44 and −0.43 μB. DFT often gives a metal weak moments that the real one lacks, so these may not be real.", "This is the lowest state found from 15 collinear starts. On the structure relaxed from parallel spins, rougher runs with fewer k-points give the states these energies in meV per V, by the share of V–V pairs that are opposed: parallel (0.3 μB on only 3/4 of the V), −0.1; parallel (0.2 μB on V), 0; 2/3 at 2.82 Å and none at 3.96 Å (0.2 μB on V), +0.6; 2/3 at 2.82 Å and 2/3 at 3.96 Å (0.2 μB on V), +2.1. The order that ends lowest has half at 2.82 Å and half at 3.96 Å opposed. With each relaxed and with the full k-points, this state lies 4.0 meV per V below the state that is the list's zero. The list leaves out further states, from +2.2 up.", "This order strains the crystal by up to 0.5% and shifts atoms by up to 0.03 Å, which is averaged out in the structure above.", "Band gap (optB86b-vdW): none, so it is a metal. The density of states at the Fermi level, averaged over about 0.1 eV, is 0.48 per eV per atom. Its spin polarisation is 88%, in favour of the majority spin. It is on the verge of being a half-metal, and isn't counted as one: the minority spin has a gap of 0.26 eV, with the Fermi level within 0.05 eV of its upper edge."], "on_the_method": {"caveats": ["Its ground state is ferrimagnetic by opposed spins, unequal in size or number, on sites that are all alike in the starting structure."]}}, "run_times": {"this_calculation": ["VASP, optB86b-vdW single point, 19 runs (13 atoms): from 52 s (3×3×3 k-mesh, spin-polarised, light settings) to 5.1 min (4×4×4 k-mesh, spin-polarised, light settings) on 16 vCPUs, summing to 44 min.", "VASP, optB86b-vdW single point, 4 runs (26 atoms, spin-polarised): from 2.7 min to 10 min (both of those: 64 k-points, light settings) on 32 vCPUs, summing to 22 min.", "The learned potential PET-OMat, finite-difference Hessian to precondition DFT's relaxation, 7 runs: from 8 s (13 atoms) to 10 s (26 atoms) on 4 vCPUs (Intel Xeon), summing to 63 s.", "VASP, optB86b-vdW relaxation, 5 runs (13 atoms, 5×5×5 k-mesh, spin-polarised): from 5.0 min (4 steps) to 17 min (5 steps) on 16 vCPUs, summing to 42 min.", "VASP, optB86b-vdW relaxation, 2 runs (26 atoms, 64 k-points, spin-polarised): 11 min (4 steps) and 12 min (3 steps) on 32 vCPUs.", "VASP, optB86b-vdW single point with band energies (13 atoms, 6×6×6 k-mesh, bands at 70 k-points, spin-polarised): 10 min on 16 vCPUs (AMD EPYC).", "Together these used 50 vCPU-hours."]}}